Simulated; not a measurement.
{"formula": "Cu2Al2Te3Se", "space_group": "C2", "property": "infrared spectrum", "method": {"name": "r²SCAN+rVV10, from the harmonic vibrations at Γ and the Born charges, with the response to a field in r²SCAN", "program": "dft", "known_error": "In our tests of r²SCAN on 200 measured infrared and Raman lines of 41 crystals, half of the frequencies were within 1.6% and nine in ten within 7%, soft ones worst, but no intensity was compared with a measurement."}, "notes": ["By symmetry, the optical modes are 10A + 11B, seen in both Raman and infrared spectra.", "Only a few kinds of bond are examined in naming a mode's motion, so it may also stretch others.", "The lines are at their harmonic, transverse frequencies. Stability away from Γ wasn't calculated. Intensities are areas, averaged over directions and for a mole of the formula as it's written. A relative one has the largest as 100. Brackets give the direction of the field that is absorbed. Only the main shares of the kinetic energy are given.", "The values leave out spin–orbit coupling.", "The remaining notes are on the crystal's structure and ground state.", "r²SCAN+rVV10 puts Cu's and Ag's filled d levels too high, so such a compound's gap is typically 0.6 to 1.1 eV too narrow, and can close."], "caution": "Some of these results are doubtful; see the notes after them.", "values": {"infrared_active_lines": 21, "strongest_line_cm-1": 328, "its_intensity_km_per_mol": 462, "total_intensity_km_per_mol": 1683, "highest_polar_longitudinal_frequency_cm-1": 352, "lines": [{"frequency_cm-1": 60, "symmetry": "A (∥ b)", "relative_intensity": 0, "raman_active": true, "kinetic_energy": "Te 46%, Cu 42%"}, {"frequency_cm-1": 61, "symmetry": "B (⊥ b)", "relative_intensity": 0, "raman_active": true, "kinetic_energy": "Cu 44%, Te 43%"}, {"frequency_cm-1": 83, "symmetry": "B (⊥ b)", "relative_intensity": 0, "raman_active": true, "kinetic_energy": "Te 52%, Cu 31%"}, {"frequency_cm-1": 87, "symmetry": "A (∥ b)", "relative_intensity": 0, "raman_active": true, "kinetic_energy": "Te 59%, Cu 30%"}, {"frequency_cm-1": 89, "symmetry": "A (∥ b)", "relative_intensity": 0, "raman_active": true, "kinetic_energy": "Te 55%, Cu 29%"}, {"frequency_cm-1": 93, "symmetry": "B (⊥ b)", "relative_intensity": 0, "raman_active": true, "kinetic_energy": "Te 46%, Se 26%, Al 15%"}, {"frequency_cm-1": 145, "symmetry": "A (∥ b)", "relative_intensity": 1, "raman_active": true, "kinetic_energy": "Te 53%, Cu 45%"}, {"frequency_cm-1": 147, "symmetry": "B (⊥ b)", "relative_intensity": 0, "raman_active": true, "kinetic_energy": "Te 73%, Se 19%"}, {"frequency_cm-1": 152, "symmetry": "A (∥ b)", "relative_intensity": 1, "raman_active": true, "kinetic_energy": "Te 42%, Cu 33%, Se 23%"}, {"frequency_cm-1": 153, "symmetry": "B (⊥ b)", "relative_intensity": 2, "raman_active": true, "kinetic_energy": "Cu 73%, Te 24%"}, {"frequency_cm-1": 165, "symmetry": "B (⊥ b)", "relative_intensity": 2, "raman_active": true, "kinetic_energy": "Te 57%, Cu 22%, Se 20%"}, {"frequency_cm-1": 170, "symmetry": "B (⊥ b)", "relative_intensity": 3, "raman_active": true, "kinetic_energy": "Te 48%, Cu 31%, Se 19%"}, {"frequency_cm-1": 171, "symmetry": "A (∥ b)", "relative_intensity": 2, "raman_active": true, "kinetic_energy": "Cu 47%, Se 30%, Te 20%"}, {"frequency_cm-1": 173, "symmetry": "A (∥ b)", "relative_intensity": 2, "raman_active": true, "kinetic_energy": "Cu 53%, Te 41%"}, {"frequency_cm-1": 186, "symmetry": "B (⊥ b)", "relative_intensity": 9, "raman_active": true, "kinetic_energy": "Se 54%, Cu 39%", "motion": "stretches Cu–Se"}, {"frequency_cm-1": 291, "symmetry": "B (⊥ b)", "relative_intensity": 86, "raman_active": true, "kinetic_energy": "Al 82%, Te 18%"}, {"frequency_cm-1": 306, "symmetry": "A (∥ b)", "relative_intensity": 30, "raman_active": true, "kinetic_energy": "Al 85%"}, {"frequency_cm-1": 315, "symmetry": "B (⊥ b)", "relative_intensity": 48, "raman_active": true, "kinetic_energy": "Al 79%, Se 16%", "motion": "stretches Al–Se"}, {"frequency_cm-1": 320, "symmetry": "A (∥ b)", "relative_intensity": 56, "raman_active": true, "kinetic_energy": "Al 90%"}, {"frequency_cm-1": 328, "symmetry": "B (⊥ b)", "relative_intensity": 100, "raman_active": true, "kinetic_energy": "Al 87%"}, {"frequency_cm-1": 343, "symmetry": "A (∥ b)", "relative_intensity": 23, "raman_active": true, "kinetic_energy": "Al 89%", "motion": "stretches Al–Se"}]}, "structure": {"cell": {"a": 13.076, "b": 5.901, "c": 5.909, "beta": 116.39}, "sites": [["Cu", "4c", 0.1195, 0, 0.8569], ["Al", "4c", 0.1204, 0.474, 0.3827], ["Te", "2a", 0, 0.7421, 0], ["Te", "4c", 0.2498, 0.7359, 0.7594], ["Se", "2b", 0, 0.236, 0.5]], "relaxed_in": "r²SCAN+rVV10", "starting_structure": "a calculated one from the Open Quantum Materials Database"}, "ground_state": {"method": "r²SCAN+rVV10", "program": "dft", "energy_above_hull_meV_per_atom": 13, "magnetic_order": "none"}, "notes_on_the_results": {"notes": ["The second strongest line, at 291 cm⁻¹, is 86% as strong as the strongest, so a small error could make them change places.", "The Born charges, as means over directions and each element's atoms, are 0.77 for Cu, 2.45 for Al, −1.49 for Te and −1.98 for Se. A line's dipole needn't follow from the mean Born charges, since their principal values run from −2.14 to −0.95 for Te and from −2.70 to −1.43 for Se."]}, "run_times": {"this_property": ["r²SCAN+rVV10 finite-difference Γ-point phonons with their ground state (8 atoms, 128 k-points): 2.6 min on 16 vCPUs (Intel Xeon).", "r²SCAN DFPT permittivity and Born charges with their ground state (8 atoms, 128 k-points, further k-points of its own for the field's response): 50 s on 16 vCPUs (AMD EPYC).", "Together these used 55 vCPU-minutes."]}}